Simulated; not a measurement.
{"formula": "GaUCl5", "space_group": "C2/c", "property": "magnetic ground state among collinear orders", "method": {"name": "r²SCAN+U (U = 1 eV on uranium)", "program": "dft", "known_error": "On oxides and halides of Ce and uranium we have tested it on only two measured magnets, which are too few to give its error."}, "notes": ["The moments are spins alone, and a site's is that within a sphere whose radius is about 0.4 of its atom's shortest bond.", "A label such as Cl3 counts that element's sites, in the structure's order.", "The values with spin–orbit coupling rest on a further run, with no atom moved and the spins started along c. All the others leave it out. A small change in an actinide's spin doesn't show that the coupling matters little.", "The moments on uranium are the spins alone, without the orbital moment, which opposes the spin and is usually as large or larger. The real moments on uranium, and their order, may be quite different, or they may vanish.", "In our tests on UO₂, CeO₂ and CeF₃, the gap in r²SCAN+U was about 1 to 3 eV too narrow (against the measured gaps in Chen and Kaltsoyannis, J. Phys. Chem. C 126, 11426, 2022; Lukens et al., Chemical Science, 2023; and Itoh et al., Journal of Luminescence, 2009)."], "caution": "Some of these results are doubtful; see the notes after them.", "values": {"magnetic_order": "ferromagnetic", "kind_of_order_is_decided_in_this_method": false, "net_moment_μB_per_formula_unit": 2.0, "magnetisation_T": 0.099, "site_moments_μB": {"U": 1.87, "Cl3": -0.03}, "with_spin_orbit": {"sizes_of_spin_moments_μB": {"U": 1.74}, "net_spin_moment_μB_per_formula_unit": 1.88}, "without_it_on_the_same_k_points": {"sizes_of_spin_moments_μB": {"U": 1.87}, "net_spin_moment_μB_per_formula_unit": 2.0}, "list_of_orders": [{"order": "spins opposed in none of the U–U pairs at 5.18 Å and half at 7.29 Å", "energy_meV_per_magnetic_atom": -0.1}, {"order": "spins opposed in none of the U–U pairs at 5.18 Å and all at 7.29 Å", "energy_meV_per_magnetic_atom": -0.1}, {"order": "parallel spins", "energy_meV_per_magnetic_atom": 0}, {"order": "spins opposed in half of the U–U pairs at 5.18 Å and none at 7.29 Å", "energy_meV_per_magnetic_atom": 0.0}, {"order": "spins opposed in all of the U–U pairs at 5.18 Å and none at 7.29 Å", "energy_meV_per_magnetic_atom": 0.1}]}, "structure": {"cell": {"a": 11.837, "b": 8.501, "c": 10.355, "beta": 114.9}, "sites": [["Ga", "4e", 0, 0.4945, 0.25], ["U", "4a", 0, 0, 0], ["Cl", "4e", 0, 0.1061, 0.25], ["Cl", "8f", 0.0731, 0.2833, 0.9704], ["Cl", "8f", 0.2271, 0.089, 0.6378]], "relaxed_in": "r²SCAN+U (U = 1 eV on uranium)", "starting_structure": "a calculated one from the Alexandria database"}, "ground_state": {"method": "r²SCAN+U", "program": "dft", "energy_above_hull_meV_per_atom": 160}, "notes_on_the_results": {"notes": ["By their coarse meshes of k-points, the list's energies can be several meV off.", "The lowest orders that were compared lie within 1 meV per magnetic atom of each other, so in this method the crystal would order only below about 10 K, if at all, unless other pairs of spins couple more strongly.", "The magnetic order is undecided, since the lowest states are too close to rank with confidence. One of them has opposed spins and no net moment, and the values are for another. The pairs that Cl bridges at over 140° are U–Cl–U at 5.18 Å (142°).", "No state is clearly lower than this one, of those found from eight collinear starts. The list's distances and energies, per U, are from rougher runs with fewer k-points, on the structure relaxed from parallel spins. With the full k-points, and relaxed only where that promised a gain, the best other state (spins opposed in none of the pairs at 5.18 Å and all at 7.29 Å) lies 0.1 meV per U lower. That is so slight that parallel spins are shown by convention. The gap depends on the order: in r²SCAN+U and on the same k-points, another state, with opposed spins and no net moment, has a gap that is 0.08 eV wider. The list leaves out further states, from 0.0 up.", "The electrons with a U may settle in several states, and this is the lowest that a search found in this cell."]}}